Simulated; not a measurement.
{"formula": "ZrNiPdAl", "space_group": "P-3m1", "property": "electric field gradients and quadrupole couplings", "method": {"name": "r²SCAN", "program": "our DFT code", "known_error": "In our tests on 74 crystals, 83 quadrupole couplings of various elements lay typically 10% from the measured ones, and within 25% four times in five, though small ones can be far off."}, "notes": ["The gradients are for atoms at rest. Vzz is the tensor's principal value of largest size. A coupling is the size of eQVzz/h, for the isotope's tabulated quadrupole moment Q (Stone, IAEA, INDC(NDS)-0833, 2021). A site's number counts its element's sites in the structure's order.", "The gradient at Pd is what is left of large parts that cancel. In our repeats of gradients over 0.3 × 10²¹ V/m² that passed our other checks, our DFT code's and VASP's sizes differed by over a quarter at 3 of 36 sites of Pd and 12 of 55 of Pt.", "The gradient at Ni is less sure than the known error says. In our repeats of gradients over 0.3 × 10²¹ V/m² that passed our other checks, our DFT code's and VASP's sizes differed by over a quarter at 17 of 48 sites of Ni and 12 of 44 of Ir, against 4% of all others."], "caution": "Some of these results are doubtful; see the notes after them.", "values": {"sites": {"Zr": {"Vzz_1e21_V_per_m2": -6.48, "asymmetry": 0.0, "isotope": "91Zr", "quadrupole_coupling_size_MHz": 27.6, "highest_NQR_line_MHz": 8.28}, "Ni": {"Vzz_1e21_V_per_m2": -1.1, "asymmetry": 0.0, "isotope": "61Ni", "quadrupole_coupling_size_MHz": 4.3, "highest_NQR_line_MHz": 2.15}, "Pd": {"Vzz_1e21_V_per_m2": -6.97, "asymmetry": 0.0, "isotope": "105Pd", "quadrupole_coupling_size_MHz": 111, "highest_NQR_line_MHz": 33.3}, "Al1": {"Vzz_1e21_V_per_m2": 3.94, "asymmetry": 0.0, "Vzz_axis": "along c", "isotope": "27Al", "quadrupole_coupling_size_MHz": 14.0, "highest_NQR_line_MHz": 4.19}, "Al2": {"Vzz_1e21_V_per_m2": 3.38, "asymmetry": 0.0, "Vzz_axis": "along c", "isotope": "27Al", "quadrupole_coupling_size_MHz": 12.0, "highest_NQR_line_MHz": 3.59}}}, "structure": {"cell": {"a": 4.173, "c": 8.381}, "sites": [["Zr", "2d", "1/3", "2/3", 0.2318], ["Ni", "2d", "1/3", "2/3", 0.9214], ["Pd", "2d", "1/3", "2/3", 0.5924], ["Al", "1a", 0, 0, 0], ["Al", "1b", 0, 0, 0.5]], "relaxed_in": "r²SCAN", "starting_structure": "a calculated one from the Open Quantum Materials Database"}, "ground_state": {"method": "r²SCAN", "program": "our DFT code", "energy_above_hull_meV_per_atom": 9, "magnetic_order": "none"}, "notes_on_the_results": {"notes": ["By Löwdin's projections, Al1's p orbital along the axis of Vzz holds 0.76 electrons, and the two across it 0.95 each on average; Al2's p orbital along the axis of Vzz holds 0.71 electrons, and the two across it 0.85 each on average. These counts move charge from anions to cations, so they compare only between sites with like neighbours, and to about 0.03 electron. In our tests an imbalance of under 0.2 electron followed the gradient poorly.", "At Zr, Ni and Pd, a coarser mesh of k-points may change the gradient by up to a quarter, or by 0.04 × 10²¹ V/m² where it is small."]}, "run_times": {"this_property": ["Our DFT code, r²SCAN single point with electric field gradients, 2 runs (8 atoms): 11 s (1,800 k-points) and 18 s (4,000 k-points) on 16 vCPUs (AMD EPYC).", "Our DFT code, r²SCAN single point (8 atoms, 882 k-points): 25 s on 4 vCPUs (AMD EPYC).", "Together these used 9.4 vCPU-minutes."]}}